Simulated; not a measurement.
{"formula": "CsRbMnF6", "space_group": "F-43m", "property": "effective masses", "method": {"name": "r²SCAN+U without spin–orbit coupling or phonons, as the bare bands' conductivity masses, averaged over each edge's carriers at 300 K", "program": "The DFT code and BoltzTraP2 26.3.1"}, "notes": ["The distance to the next band is the least at one k-point, among the states within 0.1 eV of the edge.", "A density-of-states mass is that of one band with both spins which would hold as many carriers.", "The moments are held in their order, which a real crystal may have lost at 300 K. Another order, even of nearly the same energy, can halve or double a heavy mass.", "These masses can depend strongly on the U, and with the same U two codes differed by a quarter in one of our tests. Real carriers in such a crystal may hop as small polarons, which are left out.", "The remaining notes are on the crystal's structure and ground state.", "In our tests on five chlorides and bromides, the gap in r²SCAN with a U was up to 1.5 eV too narrow. We have tested no fluoride, whose gap may be several eV too narrow.", "r²SCAN+U can choose the wrong magnetic order, or give one to a crystal that really has none."], "caution": "Some of these results are doubtful; see the notes after them.", "structure": {"cell": {"a": 8.745}, "sites": [["Cs", "4a", 0, 0, 0], ["Rb", "4b", 0.5, 0.5, 0.5], ["Mn", "4c", 0.25, 0.25, 0.25], ["F", "24g", 0.0425, 0.25, 0.25]], "relaxed_in": "r²SCAN+U (U = 1.7 eV on Mn)", "starting_structure": "a calculated one from the Materials Project"}, "values": {"electron_mass_mₑ": 6.1, "electron_density_of_states_mass_mₑ": 6.0, "effective_density_of_conduction_states_at_300_K_per_cm3": 3.7e+20, "conduction_bottom_at": "X", "distance_to_the_next_conduction_band_of_its_spin_eV": 0.08, "distance_to_the_conduction_bottom_of_the_other_spin_eV": 0.69, "hole_mass_mₑ": 10, "hole_density_of_states_mass_mₑ": 10, "effective_density_of_valence_states_at_300_K_per_cm3": 8.1e+20, "valence_top_at": "Γ", "distance_to_the_next_valence_band_of_its_spin_eV": 0.0, "distance_to_the_valence_top_of_the_other_spin_eV": 0.39}, "ground_state": {"method": "r²SCAN+U", "program": "dft", "energy_above_hull_meV_per_atom": 7, "magnetic_order": "ferromagnetic", "kind_of_order_is_decided_in_this_method": false}, "notes_on_the_results": {"notes": ["Three bands of one spin meet at the valence top, to within 5 meV.", "The remaining notes are on the crystal's structure and ground state.", "The magnetic order is undecided, since the lowest states are too close to rank with confidence.", "The gap depends on the order: in r²SCAN+U and on the same k-points, another state, with opposed spins and no net moment, has a gap that is 0.11 eV wider."], "on_the_method": {"known_error": "We have no test on magnets or on bands as narrow as its electrons' and holes', whose masses depend strongly on the functional and the U, and whose real carriers often hop as small polarons."}}, "run_times": {"this_property": ["r²SCAN+U single point with band energies (9 atoms, 6×6×6 k-mesh, bands at 20 k-points, spin-polarised): 29 s on 4 vCPUs (Intel Xeon).", "r²SCAN+U single point with band energies, 3 runs (9 atoms, 6×6×6 k-mesh, spin-polarised): from 14 s (bands at 118 k-points) to 33 s (bands at 320 k-points) on 16 vCPUs, summing to 68 s.", "BoltzTraP2, band interpolation and Boltzmann transport (9 atoms, 8 bands, 98 irreducible k-points): 11 s on 4 vCPUs (Intel Xeon).", "Together these used 21 vCPU-minutes."]}}